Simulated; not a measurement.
{"kind": "the pinning of a ferroelectric domain wall by a point defect", "material": "HfO₂", "phase": "the polar orthorhombic phase (Pca2₁), with its long axis a, its polar and spacer layers of oxygen stacked along b, and its polar axis c. Its non-polar parent is taken as the cubic fluorite", "condition": "on its own relaxed lattice", "wall": "180° wall on (100), with the tetragonal pattern reversed and the polar layers in register", "domains": "B is A under the operation (a,b,−c) about a cation's site of the cubic fluorite. The tetragonal pattern is the oxygen columns' alternating shift along a.", "route": "As the wall moves, the threefold oxygens pass through the cations' plane, into the next tetrahedron along c.", "defect": "Zr in place of Hf, neutral", "site": "at (0, 0, 0) of the non-polar parent's cell", "method": "Plane-wave PAW DFT at 0 K, with no applied field and no zero-point energy, in our DFT code, whose builds are named with the runs below. The main method is r²SCAN+rVV10, on whose forces the structures were relaxed. The periodic cell has 192 sites and two walls, and is 42 Å long. Its vectors are held at the clean cell's, midway through a step. The defect repeats every 7.1 Å along the wall, one to 51 Å², and every energy is for that area. One wall was put at 6 places, 2.6 Å apart. At each, the defect began on its own site, wherever the switching had carried that, and its diffusion wasn't searched. Deep in a domain the defect lies 11.8 Å or more from either wall. Each time DFT relaxed it, the learned potential PET-MAD then relaxed 11 shaken copies, and DFT tried the lowest other forms that it found, and those from the wall's other places, if any. PET-MAD also relaxed up to 12 starts each time with one nearby oxygen moved by about 1 Å. DFT tried up to three low forms from those, and any like forms from the other places, short of a hop, which lowered none of the structures. A wall's stated distance leaves out any slide or lean of under a fifth of a step. At its lowest place, the host's moves and any empty site count from a clean cell whose wall lies only about there, which can shift them by 0.1 Å or more. A climbing elastic band joins each place to the next. It began on the clean wall's path, and on another too where PET-MAD found a lower one from other orders of the moving rows. The values in r²SCAN, PBEsol, LDA and HSE06 are single points on the main method's structures, stretched to each one's own lattice, which tend to agree better than separate relaxations would. Our DFT code's energies are on a shifted 2×2×1 k-mesh, at a cutoff of 540 eV (510 in HSE06). Its search for lower electronic states was on for each of those points, which were closed shells, without spin.", "numerical_checks": "For 55 cases in AlN, GaN and ZnO, a cell of 1.5 or 2 times the area, with longer columns, changed 54 bindings by 0.012 eV on average (7% of their mean size, and 0.15 eV at most, though some under 0.04 eV rose by half or more), and one by 0.22 eV, or 46% (GaN's N vacancy with a charge of +3, which took another form in the wider cell). But the barrier through the defect, less the clean wall's, fell in 46 of the 47 that have one, on average by about 100% of its mean size, and in nine enough to change its sign. For three defects in PbTiO₃, at 2.25 times the area, those two changes were 27% and 87%. For six at HfO₂'s Pbca wall, at twice the area, they were 7% and 104%, and for a charged vacancy the second changed sign. At another of HfO₂'s (010) walls three bindings fell by 8 to 38%, most for a charged vacancy that had held the wall partway through a step. So barriers, and such bindings, hold only for the cell that is named. Other walls of fluorites, and the niobates, hadn't been compared so. In 16 cases VASP's bindings on the same structures differed by 4% on average. Three times as many shaken copies changed none of 15 defects in AlN, HfO₂ and PbTiO₃ by over 1 meV, but shakes can miss a lower form altogether. Only fluorites can have had such starts, and the method says if they did. ", "series": ["The 180° wall on (100), with the tetragonal pattern reversed and the polar layers in register, moving so that the threefold oxygens pass through the cations' plane, into the next tetrahedron along c, in HfO₂, on its own relaxed lattice, with a defect at (0, 0, 0) of the non-polar parent's cell, in a supercell of 192 sites, changing the defect", "The 180° wall on (100), with the tetragonal pattern reversed and the polar layers in register, moving so that the threefold oxygens pass through the cations' plane, into the next tetrahedron along c, with Zr in place of a cation, neutral, at (0, 0, 0) of the non-polar parent's cell, in a supercell of 192 sites, changing the crystal"], "lab_check": "No measured wall energy, barrier or binding energy was found for HfO₂ or ZrO₂, so these values are unchecked. Of the first twelve 180° walls calculated in Hf₀.₅Zr₀.₅O₂, the main method's lowest is the one that is locally Pbca, which is the one that has been imaged (PMC8814215). That is a weak test, since earlier calculations agree. A preprint's line scans find more La at two of HfO₂'s walls than in the domains (arXiv:2603.15041), and our mark, set beforehand, was that La paired with a vacancy binds by over 0.05 eV at more than half of the walls. It does so at four of the six that were calculated, one of them by only 0.07 eV, and the other two give no binding, since the vacancy hops. That too is weak, as it tests only a sign, and our rule for telling a hop was settled after those runs.", "frame": "The wall lies in the xy plane, with the domain A above it and B below, and a step moves it upwards, so that B grows. From the non-polar parent, A's cations are shifted against its anions towards +x, and B's towards −x, and at a 90° wall both towards +z as well. A row is a line of atoms along x.", "meanings": "The binding energy is how far the lowest of the wall's places lies below the defect deep in the domain that it prefers. It's about zero or negative for a defect that repels the wall. The highest climb is the largest rise from any place to a later one as the wall passes, where steps beyond those calculated are taken to have the clean barrier.", "binding_energy_eV": {"r²SCAN+rVV10": 0.036, "r²SCAN": 0.036, "PBEsol": 0.029, "LDA": 0.029, "HSE06": 0.027}, "energy_deep_in_B_less_that_deep_in_A_eV": {"r²SCAN+rVV10": 0.0, "r²SCAN": 0.0, "PBEsol": 0.0, "LDA": 0.0, "HSE06": 0.001}, "clean_wall's_barrier_eV": {"r²SCAN+rVV10": 0.097, "r²SCAN": 0.09, "PBEsol": 0.103, "LDA": 0.124, "HSE06": 0.097}, "barrier_of_the_step_through_the_defect_upwards_and_downwards_eV": {"r²SCAN+rVV10": [0.084, 0.108], "r²SCAN": [0.078, 0.103], "PBEsol": [0.092, 0.11], "LDA": [0.111, 0.128], "HSE06": [0.088, 0.107]}, "highest_climb_to_pass_the_defect_upwards_and_downwards_eV": {"r²SCAN+rVV10": [0.133, 0.139], "r²SCAN": [0.126, 0.131], "PBEsol": [0.132, 0.136], "LDA": [0.153, 0.157], "HSE06": [0.126, 0.13]}, "agreement": "The methods agree on the sign of the defect's binding energy to the wall, and span 25% of the largest value. Every method puts the barrier of the step through the defect, as the mean of its two directions, less the clean wall's within 0.02 of zero. The methods agree on the sign of the highest climb to pass the defect, in the harder direction, less the clean wall's barrier, and span 24% of the largest value.", "as_the_wall_passes": {"states": ["defect deep in A", "wall 6.5 Å below the defect", "top of band 1", "wall 3.9 Å below the defect", "top of band 2", "wall 1.3 Å below the defect", "top of band 3", "wall 1.3 Å above the defect", "top of band 4", "wall 3.9 Å above the defect", "top of band 5", "wall 6.5 Å above the defect", "defect deep in B"], "energies_eV": {"r²SCAN+rVV10": [0.0, 0.001, 0.102, 0.004, 0.099, -0.013, 0.072, -0.037, 0.095, -0.001, 0.097, -0.001, 0.0], "r²SCAN": [0.0, 0.002, 0.095, 0.004, 0.092, -0.011, 0.067, -0.036, 0.088, 0.0, 0.09, -0.001, 0.0], "PBEsol": [0.0, 0.001, 0.107, 0.003, 0.103, -0.011, 0.081, -0.029, 0.101, -0.001, 0.102, -0.001, 0.0], "LDA": [0.0, 0.001, 0.128, 0.003, 0.123, -0.013, 0.098, -0.03, 0.121, -0.001, 0.123, -0.001, 0.0], "HSE06": [0.0, 0.002, 0.102, 0.003, 0.099, -0.008, 0.08, -0.027, 0.096, 0.001, 0.098, 0.0, 0.001]}}, "in_r²SCAN+rVV10": {"clean_wall_energy_mJ_per_m2": 268, "single_domain": {"lattice_Å": {"a": 5.231, "b": 5.018, "c": 5.043}, "change_of_polarisation_as_the_wall_passes_by_Berry_phases_µC_per_cm2": 136.1}, "deep_in_A": {"Zr in place of Hf": {"distances_to_the_nearest_counter_ions_Å": [2.03, 2.13, 2.14, 2.15, 2.16, 2.24, 2.24, 3.26], "Bader_charge": 2.69}, "furthest_move_of_a_host_atom": "O, by 0.02 Å"}, "deep_in_B": {"Zr in place of Hf": {"distances_to_the_nearest_counter_ions_Å": [2.03, 2.13, 2.14, 2.15, 2.16, 2.24, 2.24, 3.26], "Bader_charge": 2.69}, "furthest_move_of_a_host_atom": "O, by 0.02 Å"}, "at_the_lowest_of_the_wall's_places": {"Zr in place of Hf": {"distances_to_the_nearest_counter_ions_Å": [2.03, 2.07, 2.1, 2.19, 2.24, 2.26, 2.35, 3.03], "Bader_charge": 2.68}, "furthest_move_of_a_host_atom": "O, by 0.03 Å"}}, "from_the_last_filled_level_to_the_first_empty_one_on_the_k-mesh_deep_in_A_deep_in_B_and_at_the_lowest_place_eV": {"r²SCAN+rVV10": [4.7, 4.7, 4.74], "HSE06": [5.83, 5.82, 5.87], "with_the_walls_and_no_defect": {"r²SCAN+rVV10": 4.75, "HSE06": 5.88}}, "structure_in_r²SCAN+rVV10": {"about": "The atoms within 3.9 Å of the defect at the lowest of the wall's places, in Å from it.", "atoms": ["Zr 0.000 0.000 0.000", "O -0.585 1.788 -0.751", "O 0.158 0.843 1.889", "O 1.233 -0.928 -1.419", "O -1.385 -1.252 1.152", "O -1.295 -0.982 -1.539", "O 1.146 -1.577 1.147", "O 2.159 0.845 0.405", "O -2.884 0.839 0.397", "Hf 2.268 -0.013 2.279", "O 1.854 1.746 -2.101", "O -0.578 -3.248 -0.752", "Hf 2.496 -2.327 -0.325", "Hf -2.543 -2.332 -0.328", "Hf -0.007 -2.319 -2.593", "Hf -0.216 -2.335 2.611", "Hf -2.776 -0.013 2.279", "O -0.681 0.979 -3.416", "Hf 2.500 2.685 -0.328", "Hf -2.547 2.690 -0.325", "Hf -0.011 2.708 -2.594", "Hf -0.218 2.688 2.612", "O 1.140 3.446 1.139", "Hf 2.503 0.009 -2.934", "Hf -2.540 0.009 -2.936"]}, "run_times": ["r²SCAN+rVV10 relaxation of the unit cell in our DFT code, with starts or steps proposed by the learned potential PET-MAD, and its Berry phases (12 atoms): 73 s on 8 vCPUs (AMD EPYC).", "r²SCAN+rVV10 relaxations and elastic bands of a clean wall in our DFT code, with starts or steps proposed by the learned potential PET-MAD (96 atoms): 1,931 s on 8 vCPUs (AMD EPYC).", "r²SCAN+rVV10 single points in our DFT code, with a search for lower electronic states (96 atoms): 954 s on 8 vCPUs (AMD EPYC).", "r²SCAN+rVV10 relaxations and elastic bands of the clean wall in the defect's cell, in our DFT code, with starts or steps proposed by the learned potential PET-MAD (192 atoms): 2,864 s on 32 vCPUs (AMD EPYC).", "r²SCAN+rVV10 relaxations of the defect with the wall at one place, in our DFT code, with starts or steps proposed by the learned potential PET-MAD, 8 runs (192 atoms): 219 to 311 s each on 16 vCPUs (AMD EPYC).", "r²SCAN+rVV10 relaxations in our DFT code, where the defect's forms at the wall's places differed, from each other's: 8 s on 16 vCPUs (AMD EPYC).", "a search by the learned potential PET-MAD for forms of the defect with one anion moved far, and r²SCAN+rVV10 relaxations in our DFT code of any low ones, 8 runs (192 atoms): 94 to 357 s each on 16 vCPUs (Intel Xeon).", "r²SCAN+rVV10 elastic bands of one step of the wall, in our DFT code, with starts or steps proposed by the learned potential PET-MAD, 5 runs (192 atoms): 1,484 to 1,985 s each on 16 vCPUs (AMD EPYC).", "r²SCAN+rVV10 single points in our DFT code, with a search for lower electronic states, 2 runs (192 atoms): 1,357 to 3,951 s each on 16 vCPUs (AMD EPYC).", "r²SCAN relaxation of the unit cell in our DFT code, with starts or steps proposed by the learned potential PET-MAD, and its Berry phases (12 atoms): 61 s on 8 vCPUs (AMD EPYC).", "r²SCAN single points in our DFT code, with a search for lower electronic states, 2 runs (192 atoms): 1,471 to 3,551 s each on 16 vCPUs (AMD EPYC).", "PBEsol relaxation of the unit cell in our DFT code, with starts or steps proposed by the learned potential PET-MAD, and its Berry phases (12 atoms): 63 s on 8 vCPUs (AMD EPYC).", "PBEsol single points in our DFT code, with a search for lower electronic states, 2 runs (192 atoms): 311 to 824 s each on 16 vCPUs (AMD EPYC).", "LDA relaxation of the unit cell in our DFT code, with starts or steps proposed by the learned potential PET-MAD, and its Berry phases (12 atoms): 55 s on 8 vCPUs (AMD EPYC).", "LDA single points in our DFT code, with a search for lower electronic states, 2 runs (192 atoms): 309 to 759 s each on 16 vCPUs (AMD EPYC).", "HSE06 relaxation of the unit cell in our DFT code, with starts or steps proposed by the learned potential PET-MAD (12 atoms): 63 s on 8 vCPUs (AMD EPYC).", "HSE06 single points in our DFT code, with a search for lower electronic states, 2 runs (192 atoms): 183 to 330 s each on one H200."]}